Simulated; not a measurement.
{"formula": "GaAl3N4", "space_group": "Pm", "property": "point defect", "of": {"defect": "Si on Ga's site"}, "method": {"name": "r²SCAN supercell at one k-point, searched from several starting structures in PBEsol, corrected for its size, and set against HSE06's band edges", "program": "VASP 6.6.1, with our DFT code for the band edges and the permittivity, and pydefect 0.10.1 for the correction", "known_error": "Twenty donors' levels were 0.15 eV from measured ones on average, but the seven deeper than 0.1 eV were 0.4 off and the worst 1.4; formation energies were 0.5 eV off for Schottky and Frenkel pairs, nearly all in halides, and a like calculation of neutral oxygen vacancies was 0.8 eV off."}, "notes": ["Charges from +1 to −1 were calculated, in a supercell of 64 atoms whose images lie 9.7 Å apart. There, at one mean-value k-point, away from Γ, VASP relaxed eight defect structures with PBEsol, and then, with r²SCAN, the best at each charge that the defect held. A relaxation stops, often at its first step in the second functional, once it is predicted to gain under 4 meV more in the first or 8 meV in the second, and that gain is counted. One that runs out of steps may have up to 50 meV left. The size correction (after Kumagai and Oba) uses a static permittivity of 8.1 to 9.4 by axis.", "The remaining notes are on the crystal's structure and ground state.", "The gap in r²SCAN is typically 20 to 30% too narrow, by our tests."], "caution": "Some of these results are doubtful; see the notes after them.", "structure": {"cell": {"a": 5.038, "b": 3.125, "c": 5.411, "beta": 90.04}, "sites": [["Ga", "1a", 0, 0, 0], ["Al", "1a", 0.4985, 0, 0.3346], ["Al", "1b", 0.4988, 0.5, 0.8313], ["Al", "1b", 0.9992, 0.5, 0.4989], ["N", "1a", 0.3888, 0, 0.9999], ["N", "1a", 0.8761, 0, 0.3403], ["N", "1b", 0.3768, 0.5, 0.4991], ["N", "1b", 0.8741, 0.5, 0.8255]], "relaxed_in": "r²SCAN", "starting_structure": "a calculated one from the Materials Project"}, "values": {"host_band_gap_eV": 4.93, "stable_charges": [1, 0], "transition_levels": [{"charges": "+1/0", "above_valence_band_eV": 4.88, "below_conduction_band_eV": 0.05, "kind": "shallow donor"}], "formation_energy_with_fermi_level_at_valence_band_top_eV": {"+1": -2.75, "0": 2.13}, "formation_energy_with_fermi_level_in_mid_gap_eV": -0.28, "growth_for_these_energies": {"favours_the_defect": "most", "chemical_potentials_from_elements_at_0_K_eV": {"Si": -1.25, "Ga": 0.0}, "in_equilibrium_with": ["elemental Ga", "solid AlN from the Materials Project", "solid Si₃N₄ from the Materials Project"]}}, "ground_state": {"method": "r²SCAN", "program": "our DFT code", "energy_above_hull_meV_per_atom": 4, "magnetic_order": "none"}, "notes_on_the_results": {"notes": ["Aligned by the mean electrostatic potential, HSE06's valence-band top lies 0.64 eV below r²SCAN's, and its conduction-band bottom 0.13 eV above r²SCAN's, whose gap is 4.16 eV with the supercell's settings. Unless it is said below, a deep level stays put while those edges move, so its depth changes by that edge's shift.", "The level (+1/0) is shallow: no deeper state of its electron was found by a search that began in PBEsol, and a hydrogen-like model with a calculated band mass of 0.29 free-electron masses binds it by roughly 0.054 eV.", "At a charge of +1, it has 4 N at 1.77 Å, where Ga had 4 N at 1.93 to 1.96 Å.", "These energies put the crystal 4 meV per atom above its competing phases of other formulas, which is within the functional's error, so it is taken as level with them, which narrows the chemical potentials' range or fixes them.", "With the Fermi level at the valence-band top, the formation energy is 8.35 eV at a charge of −1. By these runs that charge is never stable, and in a larger cell the defect may not keep it.", "N₂ is taken as no richer than at 1000 K and 1 bar, and all else is at 0 K. With the Fermi level less than 2.75 eV above the valence-band top its energy is below zero, so it would form until it had pushed the Fermi level back.", "Only the nearest neighbours are listed, so longer bonds may be left out. HSE06 often makes so wide a gap too narrow, by a few tenths of an eV or, in the widest, by over 2 eV, so levels may lie further from one edge or both than is given, and one just inside the true gap may be missed. The edges' error also passes into the formation energies of charged states, and of those with a shallow or localised carrier.", "Another form of this crystal is 3 meV per atom lower, so this one may be unstable to a distortion that this supercell can't hold."]}, "run_times": {"this_property": ["Our DFT code, r²SCAN single point (8 atoms, 108 k-points): 5 s on 4 vCPUs (AMD EPYC 9R45).", "Our DFT code, HSE06 single point with band energies (8 atoms, 72 k-points, bands at 2 k-points): 32 s on 16 vCPUs (Intel Xeon).", "Our DFT code, r²SCAN single point with band energies (8 atoms, 216 k-points, bands at 4 k-points): 9 s on 4 vCPUs (Intel Xeon Platinum 8375C).", "Our DFT code, r²SCAN DFPT Γ-point phonons, permittivity and Born charges with their ground state (8 atoms, 108 k-points, further k-points of its own for the field's response): 11 s on 16 vCPUs (Intel Xeon).", "pydefect, finite-size charge corrections, 10 runs: 2 s each on 4 vCPUs (Intel Xeon), summing to 20 s.", "Its runs, timed or not, include those on the perfect crystal, and any on an element, but not those behind its hull of competing phases."]}}